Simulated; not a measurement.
{"formula": "LaCoAs2", "space_group": "Cmmm", "property": "Bader charges", "method": {"name": "r²SCAN, with Bader's analysis of the density", "program": "our DFT code", "known_error": "In our tests on over 100 crystals, our DFT code's and VASP's mean charges of an element differed by 0.01 e in the median, and by about 0.3 e at most, in perchlorates, where our DFT code's match a calculation with all the electrons."}, "notes": ["Sites are numbered by element in the order of the structure's list, and are given only where an element's atoms differ by 0.05 e or more.", "A Bader charge is not an oxidation state: in a salt it's usually smaller, and in an alloy it also counts how the atoms share the space.", "Our own script averages the atoms' charges, and gives any maximum of the density on a bond between two like atoms of a non-metal or metalloid to those atoms.", "Electrons between the atoms, as in an electride, count as an atom's unless the density has a maximum there.", "The remaining notes are on the crystal's structure and ground state.", "r²SCAN puts the magnetic metals Cr, Fe and Co too low in energy beside many of their compounds, so one that has been made can seem unstable, most of all where that element is among its competing phases.", "r²SCAN can give a metal moments that are too large, or that the real one lacks, and can choose the wrong order."], "caution": "The crystal's structure or ground state is in some doubt; see the notes after the results.", "structure": {"cell": {"a": 5.794, "b": 19.666, "c": 5.787}, "sites": [["La", "4i", 0, 0.1192, 0], ["La", "4j", 0, 0.3776, 0.5], ["Co", "8m", 0.25, 0.25, 0.2509], ["As", "4i", 0, 0.3114, 0], ["As", "4j", 0, 0.1915, 0.5], ["As", "8o", 0.2277, 0, 0.2757]], "relaxed_in": "r²SCAN", "starting_structure": "a calculated one from the Alexandria database"}, "values": {"mean_charges_e": {"La": 1.58, "Co": 0.03, "As": -0.81}, "charges_of_unlike_sites_e": {"As1": -0.98, "As2": -0.88, "As3": -0.68}, "mean_basin_volumes_Å3": {"La": 21.5, "Co": 12.8, "As": 24.1}}, "ground_state": {"method": "r²SCAN", "program": "our DFT code", "energy_above_hull_meV_per_atom": 105, "magnetic_order": "antiferromagnetic"}, "notes_on_the_results": {"notes": ["The remaining notes are on the crystal's structure and ground state.", "The crystal's relaxation began in space group I4/mmm with 8 atoms in the primitive cell, and didn't keep that symmetry.", "Against the structure on which the magnetic orders were first compared, the lowest one's relaxation strains the crystal by up to 1.0% and shifts atoms by up to 0.19 Å."]}, "run_times": {"this_property": ["Our DFT code, r²SCAN single point with Bader charges (32 atoms, 144 k-points, spin-polarised): 5.5 min on 16 vCPUs (Intel Xeon)."]}}